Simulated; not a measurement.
{"material": "amorphous TiO₂", "defect": "In in place of Ti", "method": "These results are calculated by density functional theory, in the hybrid HSE06 unless a key names another functional. The film is modelled by 6 periodic cells, with no surface, which were chosen from 8 for a low energy and a wide gap. First the learned potential PET-MAD-S 1.6 quenched them from the melt at about 50 K/ps, with springs to keep hot anions from pairing. r²SCAN then aged each by keeping whichever of over 100 local disturbances lowered it, and r²SCAN+rVV10 relaxed it to zero stress. Plain r²SCAN then relaxed its atoms once more. Each site is a random Ti atom of a cell. The film only relaxes about the defect, and isn't melted or annealed with it, so an impurity that was there during growth may be bonded otherwise. Our plane-wave PAW DFT code relaxed each charge at fixed volume and spin, first in r²SCAN (500 eV) from distorted starts and from the neighbouring charges' structures, and then in HSE06 (450 eV) from the best of those, at Γ. Spin–orbit coupling and zero-point motion are left out. Charged cells have Kumagai and Oba's correction, and vertical levels that of Gake et al., both in our own code, with the film's dielectric constants from perturbation theory in r²SCAN, at Γ in one to three of its cells.", "known_error": "In our tests, mostly on vacancies, H and main-group guests in oxides and nitrides, a site's thermodynamic level in HSE06 moved by 0.05 eV in VASP at the same structures (root mean square), by 0.2 in a cell four times as large, and by 0.2 with 60% more starts, which moved a mean of six sites by 0.1. Most hardly moved, and a few by 1 eV or more. Those starts moved HSE06's vertical levels by 0.4 eV, and formation energies in both HSE06 and r²SCAN by 0.2, apart from two sites in Si₃N₄. Where we compared them, HSE06's gaps of such cells lay from about 1.5 eV under measured ones (SiO₂ and AlN) to about 1 over (Nb₂O₅), so whether a level near an edge is in a real film's gap isn't settled.", "check_against_measurements": "In HSE06, eleven vertical levels in amorphous oxides were 0.9 eV from measured absorption, photoemission and detrapping energies (root mean square), which misses our bar of 0.6, though an absorption also has the attraction that these leave out. The error in a change was 1.2 eV, against 2.1 for predicting none. HSE06's thermodynamic levels in two silicate glasses failed against redox potentials in melts: under 80% of pairs were in order, and changes were worse than predicting none. A melt compensates each charge and these cells don't, and the errors follow the defect's charge, by about 1 eV for each unit.", "definitions": "A level is the Fermi level at which two relaxed charges are equal in energy, whatever barrier lies between them. A vertical level keeps the atoms of its first charge, and has no attraction between electron and hole. Each method's edges are its own highest filled and lowest empty levels of the same cell with nothing added. They can be tail states, and they and the film's own traps can lie on the miscoordinated atoms that a fast quench leaves. U is the level at which a charge gains an electron less that at which it loses one. It is given only at sites where every carrier is on or beside the defect, and the spin on the In changes in both steps with no bond between anions made or broken, so its mean needn't be the difference of the mean levels. A carrier counts as spread if under about half of it lies in a sphere of 15 atoms' volume. So small a cell can't hold a shallow, hydrogen-like state. A state with no unpaired electron is spin-restricted. Each method has its own state of each charge, which is the lowest that it found, except that one with a spread carrier has to be 0.7 eV lower to count, and one with a carrier trapped elsewhere 0.5 eV. Charges that weren't tried can be lower, as the film itself can trap further carriers. A bond is any contact within 0.45 Å of the covalent radii's sum that no third atom bridges at over 80°. Formation energies have the Fermi level at the method's own valence edge, and exchange atoms with tetragonal In and ω-Ti. They leave out what the glass itself gained, where undoing the defect shows a gain. If the In held all the change, its formal valence would be the charge plus 4. An atom's spin or share is that in its Voronoi cell.", "charges_tried": ["0", "−1", "−2", "−3"], "site": "5 of 6", "place_angstrom": [10.57, 8.75, 0.02], "bonds_of_the_Ti_that_was_there_in_r2scan": "O at 1.76, O at 1.81, O at 1.92, O at 1.96, O at 2.04 Å", "the_host_cells_atoms_by_number_of_bonds_in_r2scan": {"O": {"2": 16, "3": 49, "4": 7}, "Ti": {"5": 12, "6": 21, "7": 3}}, "structure_before_relaxing_made_from_the_r2scan_host": {"lattice_angstrom": [[10.598, 0.088, -0.123], [0.089, 10.547, -0.091], [-0.128, -0.089, 11.126]], "positions_angstrom": {"O1": [3.13, 9.48, 5.54], "O2": [3.75, 8.34, 9.42], "O3": [0.63, 1.91, 8.08], "O4": [7.34, 2.26, 3.4], "O5": [7.53, 2.37, 9.15], "O6": [6.27, 10.16, 5.37], "O7": [8.81, 9.53, 0.02], "O8": [8.12, 7.13, 4.63], "O9": [8.92, 0.26, 5.01], "O10": [9.63, 1.46, 10.42], "O11": [5.44, 4.07, 9.72], "O12": [1.95, 5.38, 2.14], "O13": [6.67, 7.08, 6.96], "O14": [5.39, 8.2, 3.67], "O15": [3.64, 4.04, 0.66], "O16": [0.79, 0.66, 3.8], "O17": [9.02, 5.43, 6.49], "O18": [6.1, 1.52, 6.97], "O19": [10.34, 7.64, 5.94], "O20": [7.91, 5.31, 10.35], "O21": [2.17, 3.1, 3.22], "O22": [5.11, 6.12, 11.08], "O23": [2.23, 6.89, 5.01], "O24": [5.13, 3.42, 3.04], "O25": [3.52, 4.98, 4.67], "O26": [7.21, 5.79, 2.03], "O27": [8.35, 9.03, 6.47], "O28": [0.64, 10.0, 6.58], "O29": [6.01, 10.56, 2.42], "O30": [3.5, 0.93, 7.66], "O31": [9.66, 4.08, 8.82], "O32": [0.9, 4.98, 6.38], "O33": [2.56, 6.31, 10.87], "O34": [4.18, 6.16, 2.51], "O35": [1.37, 2.35, 0.89], "O36": [4.38, 1.67, 1.07], "O37": [5.25, 1.43, 9.38], "O38": [9.12, 7.21, 8.45], "O39": [0.69, 5.95, 9.11], "O40": [3.6, 5.98, 8.48], "O41": [7.16, 1.04, 0.64], "O42": [3.0, 0.09, 2.86], "O43": [9.89, 7.13, 0.0], "O44": [0.43, 8.78, 4.14], "O45": [6.05, 5.76, 4.3], "O46": [0.76, 10.27, 1.14], "O47": [2.78, 3.23, 9.5], "O48": [1.81, 7.35, 7.38], "O49": [5.58, 9.85, 10.35], "O50": [8.08, 4.43, 4.51], "O51": [7.53, 10.13, 8.44], "O52": [6.28, 7.63, 9.26], "O53": [3.29, 3.84, 7.0], "O54": [4.33, 6.8, 6.23], "O55": [10.52, 4.6, 0.42], "O56": [8.95, 1.49, 7.19], "O57": [2.75, 0.55, 10.2], "O58": [6.61, 8.27, 1.22], "O59": [4.0, 8.55, 0.94], "O60": [9.91, 2.73, 2.27], "O61": [2.97, 8.24, 3.13], "O62": [1.12, 8.0, 1.58], "O63": [0.93, 8.61, 9.83], "O64": [8.27, 8.79, 3.0], "O65": [1.73, 1.91, 5.9], "O66": [6.5, 4.29, 7.0], "O67": [9.08, 0.44, 2.24], "O68": [4.9, 9.3, 7.54], "O69": [9.97, 2.68, 5.0], "O70": [6.81, 3.5, 1.24], "O71": [4.1, 1.34, 4.84], "O72": [-0.13, 4.94, 3.57], "Ti73": [7.53, 0.26, 6.55], "Ti74": [-0.62, 4.42, 5.19], "Ti75": [2.81, 5.58, 6.51], "Ti76": [0.62, 4.04, 2.14], "Ti77": [2.39, 1.54, 4.17], "Ti78": [2.83, 2.16, 11.14], "Ti79": [10.36, 1.41, 0.96], "Ti80": [6.63, 4.93, 0.08], "Ti81": [4.56, 0.14, 6.1], "Ti82": [7.0, 7.32, 3.13], "Ti83": [5.91, 1.85, 1.92], "Ti84": [4.88, 7.5, 7.9], "Ti85": [9.0, 1.65, 3.63], "Ti86": [9.2, 8.66, 4.8], "Ti87": [9.77, 5.48, 10.18], "Ti88": [9.52, 2.36, 8.8], "Ti89": [4.16, 10.36, 9.14], "Ti90": [2.43, 2.4, 7.66], "Ti91": [1.58, 8.54, 5.8], "Ti92": [3.72, 4.79, 10.17], "Ti93": [6.8, 0.66, 9.95], "Ti94": [6.84, 4.29, 3.14], "Ti95": [7.78, 9.87, 1.47], "Ti96": [1.46, 9.57, 2.8], "Ti97": [2.67, 6.98, 1.54], "Ti98": [10.46, 6.39, 7.28], "Ti99": [7.19, 5.58, 5.88], "Ti100": [4.5, 9.42, 2.48], "Ti101": [0.01, 1.09, 6.36], "Ti102": [2.07, 7.3, 9.3], "Ti103": [7.72, 8.19, 8.07], "Ti104": [3.97, 6.92, 4.31], "Ti105": [6.11, 2.94, 8.19], "Ti106": [3.55, 4.41, 2.94], "Ti107": [5.35, 7.99, 10.91], "In108": [10.57, 8.75, 0.02]}}, "gap_in_hse06_ev": 4.22, "gap_in_r2scan_ev": 2.98, "levels": [{"charges": "0/−1", "above_valence_edge_in_hse06_ev": 1.29, "below_conduction_edge_in_hse06_ev": 2.93, "above_valence_edge_in_r2scan_ev": 0.59, "notes_on_hse06": ["Here the spin changes on the atoms beside the In, and hardly on the In itself."]}, {"charges": "−1/−2", "above_valence_edge_in_hse06_ev": 3.7, "below_conduction_edge_in_hse06_ev": 0.52, "above_valence_edge_in_r2scan_ev": 2.97, "notes_on_hse06": ["Here a carrier lies mainly on the film's atoms beyond the defect's first neighbours at charge −2, in a trap that the film has anyway or that the defect made."]}, {"charges": "−2/−3", "above_valence_edge_in_hse06_ev": 3.73, "below_conduction_edge_in_hse06_ev": 0.48, "above_valence_edge_in_r2scan_ev": 3.06, "notes_on_hse06": ["Here a carrier lies mainly on the film's atoms beyond the defect's first neighbours at charge −2 and −3, in a trap that the film has anyway or that the defect made."]}], "vertical_levels": [{"from_charge": "0", "to_charge": "−1", "above_valence_edge_in_hse06_ev": 2.88, "below_conduction_edge_in_hse06_ev": 1.34}], "states_in_hse06": [{"charge": "0", "unpaired_electrons": 1, "carriers": "on or beside the defect", "lowest_of_the_charges_tried_at_fermi_levels": "below 1.29 eV", "formation_energy_in_r2scan_ev": 6.57, "bonds_of_the_added_In": "O at 2.01, O at 2.07, O at 2.11, O at 2.13, O at 2.25 Å", "atoms_with_most_spin": [{"atom": "O43", "spin": 0.91, "from_the_added_atom_angstrom": 2.1, "bonds": "Ti at 2.00, In at 2.07 Å"}], "other_minima": [{"uncorrected_energy_over_this_in_hse06_ev": 0.66, "unpaired_electrons": 1}], "unpaired_electrons_tried_in_either_method": [1], "starts": {"HSE06": 4, "r²SCAN": 10}, "largest_force_ev_per_angstrom": 0.025, "relaxed_positions_of_atoms_that_moved_over_0.15_angstrom": {"O5": [7.66, 2.28, 9.26], "O6": [6.19, 10.19, 5.51], "O7": [8.37, 9.59, -0.11], "O10": [9.72, 1.21, 10.43], "O18": [6.42, 1.74, 6.94], "O31": [9.76, 3.91, 9.01], "O37": [5.39, 1.37, 9.31], "O38": [9.13, 7.36, 8.49], "O43": [9.59, 7.06, 0.19], "O55": [10.54, 4.71, 0.53], "O56": [9.07, 1.38, 7.26], "O58": [6.38, 8.37, 1.36], "O63": [1.07, 8.65, 9.69], "Ti81": [4.37, -0.03, 6.06], "Ti88": [9.62, 2.19, 8.86], "Ti93": [6.91, 0.57, 10.01], "Ti95": [7.62, 9.94, 1.52], "Ti105": [6.27, 2.91, 8.26], "In108": [10.38, 8.95, -0.15]}}, {"charge": "−1", "unpaired_electrons": 0, "lowest_of_the_charges_tried_at_fermi_levels": "above 1.29 eV and below 3.70 eV", "formation_energy_in_r2scan_ev": 7.16, "correction_included_in_hse06_ev": -0.02, "bonds_of_the_added_In": "O at 1.98, O at 2.02, O at 2.12, O at 2.14, O at 2.25 Å", "unpaired_electrons_tried_in_either_method": [0], "starts": {"HSE06": 2, "r²SCAN": 8}, "largest_force_ev_per_angstrom": 0.02, "relaxed_positions_of_atoms_that_moved_over_0.15_angstrom": {"O5": [7.65, 2.27, 9.27], "O7": [8.39, 9.65, -0.12], "O10": [9.73, 1.33, 10.46], "O18": [6.37, 1.7, 6.96], "O20": [7.89, 5.16, 10.31], "O31": [9.74, 3.98, 8.91], "O37": [5.4, 1.35, 9.33], "O43": [9.65, 7.07, 0.02], "O58": [6.4, 8.37, 1.35], "O63": [1.09, 8.67, 9.7], "Ti81": [4.41, 0.0, 6.08], "Ti93": [6.94, 0.56, 10.02], "Ti95": [7.63, 9.95, 1.51], "Ti105": [6.27, 2.9, 8.27], "In108": [10.39, 8.91, -0.11]}}, {"charge": "−2", "unpaired_electrons": 1, "carriers": "some trapped elsewhere in the film", "lowest_of_the_charges_tried_at_fermi_levels": "above 3.70 eV and below 3.73 eV", "formation_energy_in_r2scan_ev": 10.13, "correction_included_in_hse06_ev": 0.01, "bonds_of_the_added_In": "O at 1.98, O at 2.02, O at 2.12, O at 2.13, O at 2.23 Å", "atoms_with_most_spin": [{"atom": "Ti75", "spin": 0.79, "from_the_added_atom_angstrom": 6.4, "bonds": "O at 1.95, O at 2.02, O at 2.06, O at 2.12, O at 2.13, O at 2.18, O at 2.25 Å"}], "unpaired_electrons_tried_in_either_method": [1], "starts": {"HSE06": 2, "r²SCAN": 12}, "largest_force_ev_per_angstrom": 0.036, "relaxed_positions_of_atoms_that_moved_over_0.15_angstrom": {"O5": [7.64, 2.29, 9.26], "O6": [6.21, 10.19, 5.52], "O7": [8.39, 9.64, -0.12], "O18": [6.4, 1.72, 6.95], "O37": [5.4, 1.37, 9.32], "O43": [9.66, 7.07, 0.03], "O58": [6.39, 8.37, 1.35], "O63": [1.09, 8.67, 9.72], "Ti81": [4.38, -0.01, 6.08], "Ti93": [6.94, 0.58, 10.01], "Ti95": [7.63, 9.95, 1.51], "Ti105": [6.25, 2.91, 8.26], "In108": [10.4, 8.91, -0.08]}}, {"charge": "−3", "unpaired_electrons": 2, "carriers": "some trapped elsewhere in the film", "lowest_of_the_charges_tried_at_fermi_levels": "above 3.73 eV", "formation_energy_in_r2scan_ev": 13.19, "correction_included_in_hse06_ev": 0.06, "bonds_of_the_added_In": "O at 1.98, O at 2.02, O at 2.12, O at 2.13, O at 2.23 Å", "atoms_with_most_spin": [{"atom": "Ti75", "spin": 0.81, "from_the_added_atom_angstrom": 6.4, "bonds": "O at 1.95, O at 2.03, O at 2.04, O at 2.13, O at 2.14, O at 2.18, O at 2.26 Å"}, {"atom": "Ti94", "spin": 0.81, "from_the_added_atom_angstrom": 6.7, "bonds": "O at 1.92, O at 2.00, O at 2.02, O at 2.08, O at 2.12, O at 2.15 Å"}], "other_minima": [{"uncorrected_energy_over_this_in_hse06_ev": 0.58, "unpaired_electrons": 0}], "unpaired_electrons_tried_in_either_method": [0, 2], "starts": {"HSE06": 4, "r²SCAN": 20}, "largest_force_ev_per_angstrom": 0.025, "relaxed_positions_of_atoms_that_moved_over_0.15_angstrom": {"O5": [7.65, 2.3, 9.28], "O6": [6.21, 10.22, 5.52], "O7": [8.39, 9.61, -0.1], "O10": [9.73, 1.31, 10.46], "O18": [6.44, 1.77, 6.96], "O30": [3.64, 0.96, 7.59], "O31": [9.74, 3.98, 8.93], "O37": [5.4, 1.39, 9.32], "O38": [9.14, 7.37, 8.44], "O43": [9.68, 7.05, 0.06], "O50": [8.0, 4.38, 4.69], "O56": [9.06, 1.43, 7.26], "O57": [2.83, 0.62, 10.09], "O58": [6.36, 8.4, 1.35], "O63": [1.08, 8.67, 9.74], "O66": [6.47, 4.41, 7.14], "Ti81": [4.37, -0.01, 6.07], "Ti93": [6.93, 0.6, 10.03], "Ti95": [7.63, 9.95, 1.52], "Ti105": [6.26, 2.93, 8.29], "In108": [10.39, 8.9, -0.07]}}]}